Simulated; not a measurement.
{"material": "rutile TiO₂ with 4 Ga for Ti and 4 Ta for Ti in 8 formula units, in the lowest arrangement found, stress-free", "wanted": "its permittivity, soft modes and gap, as a capacitor's dielectric", "series": ["rutile TiO₂ with 4 M for Ti and 4 Ta for Ti in 8 formula units, in the lowest arrangement found, stress-free: M changes", "rutile TiO₂ with 4 Ga for Ti in 8 formula units, made neutral, in the lowest arrangement found, stress-free: what makes it neutral changes", "rutile TiO₂ with 4 Ga for Ti and 4 M for Ti in 8 formula units, in the lowest arrangement found, stress-free: M changes", "rutile TiO₂ with n times 1 Ga for Ti and 1 Ta for Ti, in the lowest arrangement found, stress-free: the share changes"], "method": "Plane-wave PAW DFT in VASP 6.6.1 (a patched build, r10), at 0 K and without spin, in a neutral periodic cell, Ga₄Ta₄O₁₆. It has a cutoff of 600 eV, mostly the GW potentials, a correction for Pulay stress, and 16 k-points, moved a quarter of a step off Γ. The learned potential PET-MAD relaxed all 7 distinct arrangements of the added and missing atoms. It then searched for distortions from 188 shaken starts, and PBEsol relaxed its lowest minimum. The arrangements had two searches, of which the second and longer favoured symmetric ones, and replaced the first only if PBEsol put it 3 meV per formula unit lower. As the cell repeats, its added Ga and Ta atoms form an endless network of sites under 4.7 Å apart. Each functional relaxed the atoms and the lattice itself, and went on downhill wherever a vibration at Γ was unstable, alone or with a strain, whose stiffness was taken from the learned potential. So only distortions with this cell's period were tried. Force constants are by central differences: along all 69 directions in PBEsol, and along the soft and polar ones (11 in r²SCAN+rVV10 and 11 in the LDA) in the others, with PBEsol's between the rest. Optical permittivities and Born charges are by perturbation theory, which VASP doesn't have for meta-GGAs. So each permittivity that is labelled r²SCAN+rVV10 has that functional's structure and forces, but PBEsol's optical part and Born charges on that structure. For fields of 1 MV/cm, the atoms are relaxed at fixed strain under the field's forces on their zero-field Born charges, with the symmetry that the field leaves. Gaps are on a finer mesh through Γ. A hybrid's is for the r²SCAN+rVV10 structure, as PBEsol's gap there plus the hybrid's change from it on a coarse mesh. The dielectric-dependent hybrid is PBE0 with its share of exact exchange set to 1 over PBEsol's mean optical permittivity there. In r²SCAN+rVV10 the force on an atom of Ga has a numerical ripple as it crosses the real-space grid. That was measured by sliding the whole crystal rigidly, at one k-point, and taken off the force constants, though some of it remains in the structure and in the values in a field. ", "definitions": "Permittivities are relative and at fixed strain, for one domain with classical ions at 0 K, and have no part from moving walls, hopping defects or carriers. a, b and c are the conventional axes of the ideal rutile structure, as this cell deforms them. Where it shears them, values along a, b and c are along the three perpendicular directions that lie nearest to them. A mean is a third of the trace. A numerical range is for every force constant being 0.1 eV/Å² stiffer or softer, and a permittivity is given as over a value where a direction that carries a dipole is too flat to resolve. The permittivity between two fields is the change in electric displacement over the change in field, each applied to the relaxed cell. An axis's soft mode is the lowest transverse vibration that gives at least a tenth of the ions' permittivity along it, or else the one that gives most. Where several give about a tenth, a slight change in the forces can change which that is. A negative frequency is an imaginary one. A polar distortion is one that allows a polarisation which the ions on their ideal sites wouldn't, and may be only a dopant's off-centring. Shifts are from the nearest ideal sites, less the anions' mean shift. Their polarisation has no part from the electrons, and includes that of the atoms that move around a dopant or vacancy, which isn't ferroelectricity. Space groups hold within 0.012 Å, and coordinations are Hoppe's effective ones. A cell's framework is the bonds of the cations on Ti's sites, up to 1.3 times each one's mean length. The cell counts as its phase while it keeps most of the ideal framework's bonds, gains few others, and keeps roughly its shape, so it may be tilted, distorted, or rebuilt around a dopant.", "known_errors": ["Against measurements, where the first method is judged by marks that were set beforehand. In these checks alone, a cell with any polar distortion counts as having a 1/ε of 0, since none of the measured crystals is ferroelectric.", "1/ε of rutile, anatase, SnO₂ and GeO₂ at room temperature, in r²SCAN+rVV10, PBEsol and the LDA: 7 values are off by a mean 27%, 31% and 21%, or with signs −23%, −31% and −19% (mark 20%). That misses.", "1/ε of rutile, titanates and BaZrO₃ under 50 K, in r²SCAN+rVV10, PBEsol and the LDA: 6 values are off by a mean 32%, 49% and 31%, or with signs −27%, −49% and −2.7% (mark 20%). That misses.", "1/ε between undoped oxides or their axes, in r²SCAN+rVV10, PBEsol and the LDA: 20 changes are off by 23%, 24% and 26% of their mean size (mark 50%); the sign is right in 20, 20 and 20 of 20 (mark 80%). That passes. Scored again afterwards, with each polar cell's own permittivity: 20 changes are off by 24%, 26% and 26% of their mean size; the sign is right in 20, 19 and 20 of 20.", "1/ε with doping or alloying, in rutile, perovskites and MgO, where Al in rutile has only a sign, in r²SCAN+rVV10, PBEsol and the LDA: 7 changes are off by 132%, 122% and 136% of their mean size (mark 50%); the sign is right in 8, 5 and 7 of 10 (mark 80%). That misses. Scored again afterwards, with each polar cell's own permittivity: 7 changes are off by 62%, 72% and 63% of their mean size; the sign is right in 8, 6 and 7 of 10.", "SrTiO₃'s permittivity between ±1 MV/cm at room temperature, from a fit that is probably extrapolated, and which of two directions in rutile a field lowers more, in r²SCAN+rVV10, PBEsol and the LDA: 1 value is off by 39%, 54% and 17%, or with signs 39%, 54% and 17% (mark 30%); the sign is right in 1, 1 and 1 of 1 (mark 100%). That misses.", "Undoped oxides' soft modes at room temperature, in r²SCAN+rVV10, PBEsol and the LDA: 11 values are off by a mean 17%, 27% and 15%, or with signs −14%, −27% and −9% (mark 15%). That misses.", "Undoped oxides' lattice constants at room temperature, in r²SCAN+rVV10, PBEsol and the LDA: 12 values are off by a mean 0.2%, 0.3% and 1.2%, or with signs −0.2%, −0.3% and −1.2% (mark 0.5%). That passes.", "Undoped oxides' optical permittivity, which for the first method is PBEsol's on its structure, in r²SCAN+rVV10, PBEsol and the LDA: 7 values are off by a mean 15%, 16% and 15%, or with signs 15%, 16% and 15% (mark 10%). That misses.", "Undoped oxides' gaps, mostly optical ones, in HSE06, the dielectric-dependent hybrid, r²SCAN+rVV10, PBEsol and the LDA: 18 values are off by a mean 8%, 6%, 29%, 42% and 40%, or with signs −2.6%, 3.0%, −29%, −42% and −40% (mark 10%); 11 changes are off by 38%, 20%, 38%, 48% and 43% of their mean size (mark 50%); the sign is right in 10, 11, 10, 9 and 10 of 11 (mark 80%). That passes.", "Undoped rutile TiO₂ is much too soft here. Its permittivity in r²SCAN+rVV10 is about 270 along a and 440 along c, against a measured 90 and 167 at room temperature, and 115 and 251 at 4 K (Samara and Peercy). So it probably turns polar too readily with strain or dopants. In PBEsol even the stress-free crystal distorts, by its vibration at (½, ½, ¼), which the real one doesn't.", "A ferroelectric cell's permittivity is that of one frozen domain. So a dopant or strain that makes it more polar can lower it here, and yet raise it at room temperature, by bringing the Curie point nearer. No such permittivity has a check against measurements.", "A finer k-mesh moved a soft mode's force constant by up to 0.1 eV/Å² in rutile, anatase and SrTiO₃, which is about 3% of a permittivity of 100, and 30% of one of 1,000. Equivalent axes can differ by as much. Four cases were repeated whole on finer meshes, which moved their gaps by under 1%.", "In the first 63 repeats in Quantum ESPRESSO, with other potentials, PBEsol's 1/ε differed by a median 3%. Soft crystals differed more: KTaO₃'s permittivity was about 330 here and 2,500 there, and BaO's 109 and 75.", "A doped cell is one arrangement, and not an average over them. So the arrangement, and the cell's shape, can decide the sign of a change, and of a trend with the share.", "The learned potential slightly favours polar forms. Of the first 135 cells that were searched again from another seed, two ended lower, by 1 and 4 meV per formula unit. "], "static_permittivity_along_a_b_c": {"r²SCAN+rVV10": [33.3, 33.3, 23.1], "PBEsol": [36.3, 36.3, 24.8], "LDA": [34.0, 34.0, 23.6]}, "mean_static_permittivity": {"r²SCAN+rVV10": 29.9, "PBEsol": 32.5, "LDA": 30.5}, "optical_permittivity_along_a_b_c": {"PBEsol on the r²SCAN+rVV10 structure": [5.1, 5.1, 5.45], "PBEsol": [5.11, 5.11, 5.46], "LDA": [5.1, 5.1, 5.44]}, "along b (the most polarisable axis in PBEsol)": {"static_permittivity's_numerical_range": {"r²SCAN+rVV10": [32.8, 33.8], "PBEsol": [35.7, 36.9], "LDA": [33.5, 34.5]}, "permittivity_between_fields_of_±1_MV_per_cm": {"r²SCAN+rVV10": 34.2, "PBEsol": 36.2, "LDA": 33.9}, "polarisation_gained_in_each_field_uC_per_cm2": {"r²SCAN+rVV10": [2.94, 2.94], "PBEsol": [3.12, 3.12], "LDA": [2.91, 2.91]}, "energy_stored_in_each_field_J_per_cm3": {"r²SCAN+rVV10": [1.47, 1.47], "PBEsol": [1.55, 1.55], "LDA": [1.46, 1.46]}}, "soft_mode_along_a_b_c_per_cm": {"r²SCAN+rVV10": [103, 103, 297], "PBEsol": [97, 97, 283], "LDA": [99, 99, 292]}, "its_share_of_the_ions'_permittivity": {"r²SCAN+rVV10": [0.19, 0.19, 0.3], "PBEsol": [0.2, 0.2, 0.4], "LDA": [0.21, 0.21, 0.28]}, "the_cell's_lowest_and_highest_optical_vibration_per_cm": {"PBEsol": [51, 855]}, "gap_eV": {"r²SCAN+rVV10": 2.91, "PBEsol": 2.33, "LDA": 2.3, "HSE06": 4.04, "dielectric-dependent hybrid": 4.24}, "dielectric-dependent_hybrid's_share_of_exact_exchange": 0.192, "space_group": {"r²SCAN+rVV10": "P-42_1m", "PBEsol": "P-42_1m", "LDA": "P-42_1m"}, "a_b_c_A": {"r²SCAN+rVV10": [4.625, 4.625, 3.03], "PBEsol": [4.64, 4.64, 3.032], "LDA": [4.601, 4.601, 3.011]}, "angles_deg": {"r²SCAN+rVV10": [90.0, 90.0, 90.0], "PBEsol": [90.0, 90.0, 90.0], "LDA": [90.0, 90.0, 90.0]}, "volume_per_formula_unit_A3": {"r²SCAN+rVV10": 32.4, "PBEsol": 32.63, "LDA": 31.87}, "what_explains_them_in_r²SCAN+rVV10": {"by_element": {"Ga": {"mean_bond_A": 1.989, "shortest_bond_A": 1.955, "coordination": 6.0, "largest_shift_A": 0.01, "mean_PBEsol_born_charge_along_a_b_c_e": [3.37, 3.37, 4.3]}, "Ta": {"mean_bond_A": 1.978, "shortest_bond_A": 1.924, "coordination": 5.9, "largest_shift_A": 0.1, "mean_PBEsol_born_charge_along_a_b_c_e": [7.06, 7.06, 6.92]}, "O": {"largest_shift_A": 0.04, "mean_PBEsol_born_charge_along_a_b_c_e": [-2.61, -2.61, -2.8]}}, "framework's_bonds": {"ideal": 48, "lost": 0, "new": 0}, "valence_edge": {"over_the_mean_potential_at_the_oxygen_cores_eV": 122.66, "elements'_shares": {"O": 0.99}}, "conduction_edge": {"over_the_mean_potential_at_the_oxygen_cores_eV": 125.57}}, "changes": {"from": "rutile TiO₂, stress-free", "1000 over the mean static permittivity": {"r²SCAN+rVV10": 30.3, "PBEsol": 28.7, "LDA": 28.7, "methods_agree_on_the_sign": "yes"}, "the permittivity between fields of ±1 MV/cm along the most polarisable axis": {"r²SCAN+rVV10": -269.8, "PBEsol": -378.8, "LDA": -238.1, "methods_agree_on_the_sign": "yes"}, "the gap, in eV": {"r²SCAN+rVV10": 0.7, "PBEsol": 0.46, "LDA": 0.46, "HSE06": 0.64, "dielectric-dependent hybrid": 1.24, "methods_agree_on_the_sign": "yes"}}, "r²SCAN+rVV10_structure": {"cell_A": [[4.625, 4.625, 0.0], [4.625, -4.625, 0.0], [-4.625, 0.0, -6.06]], "fractional_positions": {"Ga": "0.3758 0.8758 0.7516; 0.8758 0.3758 0.7516; 0.2492 0.2492 0.4984; 0.7492 0.7492 0.4984", "Ta": "0.1330 0.6330 0.2661; 0.6330 0.1330 0.2661; 0.9920 0.9920 0.9839; 0.4920 0.4920 0.9839", "O": "0.3761 0.1750 0.7522; 0.3761 0.5772 0.7522; 0.0478 0.7489 0.4978; 0.4500 0.7489 0.4978; 0.1229 0.3190 0.2459; 0.1229 0.9269 0.2459; 0.1981 0.5021 0.0041; 0.8761 0.0772 0.7522; 0.8761 0.6750 0.7522; 0.5478 0.2489 0.4978; 0.9500 0.2489 0.4978; 0.6229 0.4269 0.2459; 0.3060 0.0021 0.0041; 0.6981 0.0021 0.0041; 0.6229 0.8190 0.2459; 0.8060 0.5021 0.0041"}}, "run_times": ["a search with the learned potential PET-MAD, 3 runs (24 atoms): 74 to 116 s each on 16 vCPUs (AMD EPYC, Intel Xeon).", "a search with the learned potential PET-MAD, 3 runs (24 atoms): 114 to 228 s each on 32 vCPUs (AMD EPYC).", "PBEsol relaxation in VASP, 7 runs (24 atoms): 74 to 286 s each on 16 vCPUs (AMD EPYC, Intel Xeon).", "PBEsol forces on displaced atoms in VASP, 3 runs (24 atoms): 547 to 932 s each on 16 vCPUs (AMD EPYC, Intel Xeon).", "r²SCAN+rVV10 relaxation in VASP, 3 runs (24 atoms): 541 to 1,130 s each on 16 vCPUs (AMD EPYC).", "PBEsol permittivity and Born charges by perturbation theory in VASP, 3 runs (24 atoms): 497 to 1,044 s each on 16 vCPUs (AMD EPYC).", "r²SCAN+rVV10 forces on displaced atoms in VASP, 5 runs (24 atoms): 433 to 827 s each on 16 vCPUs (AMD EPYC, Intel Xeon).", "r²SCAN+rVV10 forces on a crystal that slides across the grid in VASP, 3 runs (24 atoms): 316 to 689 s each on 16 vCPUs (AMD EPYC, Intel Xeon).", "r²SCAN+rVV10 relaxation under constant forces in VASP (24 atoms): 1,188 s on 16 vCPUs (AMD EPYC).", "r²SCAN+rVV10 levels on a fine mesh in VASP (24 atoms): 519 s on 16 vCPUs (AMD EPYC).", "PBEsol relaxation under constant forces in VASP (24 atoms): 210 s on 16 vCPUs (AMD EPYC).", "PBEsol levels on a fine mesh in VASP, 4 runs (24 atoms): 238 to 360 s each on 16 vCPUs (AMD EPYC).", "LDA relaxation in VASP, 3 runs (24 atoms): 153 to 507 s each on 16 vCPUs (AMD EPYC, Intel Xeon).", "LDA forces on displaced atoms in VASP, 3 runs (24 atoms): 151 to 420 s each on 16 vCPUs (AMD EPYC, Intel Xeon).", "LDA permittivity and Born charges by perturbation theory in VASP (24 atoms): 1,885 s on 16 vCPUs (AMD EPYC).", "LDA relaxation under constant forces in VASP (24 atoms): 181 s on 16 vCPUs (AMD EPYC).", "LDA levels on a fine mesh in VASP (24 atoms): 277 s on 16 vCPUs (AMD EPYC).", "HSE06 single point in VASP, 3 runs (24 atoms): 1,830 to 2,295 s each on 32 vCPUs (AMD EPYC).", "dielectric-dependent hybrid single point in VASP (24 atoms): 576 s on 32 vCPUs (AMD EPYC)."]}